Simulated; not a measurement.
{"formula": "NbPtAu", "space_group": "Cmcm", "property": "optical response and colour of a metal", "method": {"name": "r²SCAN", "program": "dft", "known_error": "In our tests on 21 metals, its reflectance near 633 nm missed the measured one by 4 percentage points in the median, but by 19 to 28 in copper, TiN and AuAl₂, and in an earlier test by 38 in VN."}, "notes": ["The spectrum is that of independent particles, without local fields or spin–orbit coupling. The free electrons' damping isn't calculated, but taken as 0.1 eV. The transitions between bands are smeared by 0.1 eV, and their lifetimes, which would smooth peaks and dips, are left out.", "A reflectance is a flat surface's at normal incidence, and the colour is that of its mirror reflection in daylight. They and ε are means over polarisations. The film is free-standing and has that mean ε, and the sunlight is AM1.5G. The sphere is far smaller than the wavelength, and a value for a range is a mean over photon energy.", "r²SCAN puts the filled d bands of Au too high, so any transitions from them begin too low, in a true metal by some tenths of an eV.", "The lowest plasmon is taken as the first energy at which ε₁ rises through zero with an ε₂ under 2, or under 5 if that zero is sharp. The strongest peak of energy loss can lie far higher. Over 8 eV ε₁ often grazes zero, so the plasmon can be many eV wide, and another zero could have counted. Its energy hasn't been tested against measurement."], "values": {"unscreened_plasma_energy_of_free_electrons_eV": 5.06, "least_unscreened_plasma_energy_over_polarisations_eV": 3.67, "polarisation_of_plasmon_and_onset": "along a", "lowest_plasmon_eV": 12.73, "interband_onset_eV": null, "reflectance_percent": {"450 nm": 53, "550 nm": 60, "633 nm": 63, "650 nm": 63}, "permittivity_at_633_nm": {"ε1": -6.1, "ε2": 24}, "interband_ε2": {"0.5 eV": 74, "0.75 eV": 56, "1 eV": 47, "1.25 eV": 40, "1.5 eV": 36, "2 eV": 23, "3 eV": 16, "5 eV": 12}, "plasmonic_quality_−ε1/ε2_at_633_nm": 0.25, "colour_CIELAB": {"L*": 81, "a*": 2, "b*": 6, "C*": 6}, "sunlight_absorbed_by_an_opaque_piece_percent": 36, "daylight_through_a_10_nm_film_percent": 21, "width_of_hyperbolic_range_eV": 0.0, "absorption_of_a_small_sphere_in_water_um2_per_um3": {"400 to 700 nm": 13, "700 to 1350 nm": 3.8}, "mean_interband_ε2_from_800_to_2500_nm": 48}, "structure": {"cell": {"a": 2.833, "b": 15.415, "c": 4.593}, "sites": [["Nb", "4c", 0, 0.0548, 0.25], ["Pt", "4c", 0, 0.3953, 0.25], ["Au", "4c", 0, 0.7184, 0.25]], "relaxed_in": "r²SCAN", "starting_structure": "a calculated one from the Alexandria database"}, "ground_state": {"method": "r²SCAN", "program": "dft", "energy_above_hull_meV_per_atom": 96, "magnetic_order": "none"}, "notes_on_the_results": {"notes": ["The free electrons' plasma energy is 5.06 eV (6.0 along a, 3.7 along b and 5.2 along c). The plasmon is given for light polarised along a, where the crystal conducts best. With the transitions between bands, the lowest plasmon lies at 12.73 eV, where that polarisation's ε₁ rises through zero and ε₂, with the free electrons' part, is 1.4.", "For light polarised along a, the ε₂ of the transitions between bands is already over 1 at 0.3 eV, the lowest energy that is looked at, so no onset is given. A clear window, in which it stays under 1 just above the plasmon, is looked for only where the plasmon lies under 5 eV.", "At 633 nm, by axis, ε is −16 + 23i along a, 1.7 + 25i along b and −3.7 + 25i along c. Depending on the polarisation, it reflects 72% along a, 56% along b and 60% along c, a contrast of 15 points by the unrounded values.", "The absorption of a small sphere of it in water has no strong, clear peak between 0.5 and 5 eV, but rises to 48 μm² per μm³ by 5 eV. The sphere's plasmon needs ε₁ near −3.5 and a small ε₂.", "From 2.50 eV to 4.63 eV, ε₁ is negative for one polarisation and positive for another, and that is the widest of several such stretches. But to count as hyperbolic it has to be larger in size than ε₂ in both, and no such range is 0.05 eV wide. Within that stretch it comes nearest at 2.86 eV, where ε is −3.3 + 17i along a, 3.3 + 15i along b and −3.6 + 17i along c.", "The remaining notes are on the crystal's structure and ground state.", "The crystal lies 96 meV per atom above another structure of this formula, one from our own calculations in space group C2/m."]}, "run_times": {"this_property": ["r²SCAN single point with independent-particle optics (6 atoms, 630 k-points, 315-point k-mesh for the optics, 103 bands, k·p interpolation between the k-points): 1.8 min on 4 vCPUs (Intel Xeon)."]}}